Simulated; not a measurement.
{"formula": "SrCaSn", "space_group": "Pnma", "property": "point defect", "of": {"defect": "Li on Sr's site"}, "method": {"name": "r²SCAN supercell at one k-point, searched from several starting structures in PBEsol, corrected for its size, and set against HSE06's band edges", "program": "VASP 6.6.1, with our DFT code for the band edges and the permittivity, and pydefect 0.10.1 for the correction", "known_error": "Twenty-four acceptors' levels were 0.26 eV from measured ones on average, and mostly too deep; formation energies were 0.5 eV off for Schottky and Frenkel pairs, nearly all in halides, and a like calculation of neutral oxygen vacancies was 0.8 eV off."}, "notes": ["Charges from +1 to −1 were calculated, in a supercell of 48 atoms whose images lie 12.8 Å apart. There, at one mean-value k-point, away from Γ, VASP relaxed eight defect structures with PBEsol, and then, with r²SCAN, the best at each charge that the defect held. A relaxation stops, often at its first step in the second functional, once it is predicted to gain under 4 meV more in the first or 8 meV in the second, and that gain is counted. One that runs out of steps may have up to 50 meV left. The size correction (after Kumagai and Oba) uses a static permittivity of 22 to 23 by axis.", "Only the nearest neighbours are listed, so longer bonds may be left out."], "values": {"host_band_gap_eV": 0.67, "stable_charges": [0, -1], "transition_levels": [{"charges": "0/-1", "above_valence_band_eV": 0.01, "below_conduction_band_eV": 0.66, "kind": "shallow acceptor"}], "formation_energy_with_fermi_level_at_valence_band_top_eV": {"0": 1.06, "-1": 1.07}, "formation_energy_with_fermi_level_in_mid_gap_eV": 0.74, "growth_for_these_energies": {"favours_the_defect": "most", "chemical_potentials_from_elements_at_0_K_eV": {"Li": -0.4, "Sr": -0.9}, "in_equilibrium_with": ["solid LiCaSn from the Materials Project"]}}, "structure": {"cell": {"a": 8.455, "b": 5.17, "c": 9.609}, "sites": [["Sr", "4c", 0.0211, 0.25, 0.1821], ["Ca", "4c", 0.1488, 0.25, 0.5714], ["Sn", "4c", 0.2652, 0.25, 0.8916]], "relaxed_in": "r²SCAN", "starting_structure": "a measured one from the Crystallography Open Database"}, "ground_state": {"method": "r²SCAN", "program": "our DFT code", "energy_above_hull_meV_per_atom": 0, "magnetic_order": "none"}, "notes_on_the_results": {"notes": ["Aligned by the mean electrostatic potential, HSE06's valence-band top lies 0.08 eV below r²SCAN's, and its conduction-band bottom 0.01 eV below r²SCAN's, whose gap is 0.59 eV with the supercell's settings. These values leave out spin–orbit coupling, which narrows the ground state's gap by 0.04 eV. Unless it is said below, a deep level stays put while those edges move, so its depth changes by that edge's shift.", "The level (0/−1) is shallow: no deeper state of its hole was found by a search that began in PBEsol, and a hydrogen-like model with a calculated band mass of 0.45 free-electron masses binds it by roughly 0.012 eV.", "At a charge of −1, it has 3 Sn at 3.12 to 3.65 Å and 5 Ca at 3.69 to 3.92 Å, where Sr had 5 Sn at 3.47 to 3.74 Å and 6 Ca at 3.79 to 3.98 Å (of which 1 Ca is now 4.19 Å away and 2 Sn are now 4.04 to 4.11 Å away), and lies 0.4 Å off the site.", "The remaining notes are on the crystal's structure and ground state.", "At its size, the gap in r²SCAN is typically 20 to 40% too narrow, by our tests, and can be under half the real one."]}, "run_times": {"this_property": ["Our DFT code, r²SCAN single point, 2 runs (12 atoms): 11 s (24 k-points) and 19 s (90 k-points) on 4 vCPUs (AMD EPYC).", "Our DFT code, HSE06 single point with band energies (12 atoms, 54 k-points, bands at 4 k-points): 2.5 min on 32 vCPUs (AMD EPYC).", "Our DFT code, r²SCAN single point with band energies (12 atoms, 54 k-points, bands at 4 k-points): 13 s on 4 vCPUs (AMD EPYC).", "Our DFT code, r²SCAN DFPT Γ-point phonons, permittivity and Born charges with their ground state (12 atoms, 90 k-points, further k-points of its own for the field's response): 2.3 min on 16 vCPUs (AMD EPYC).", "pydefect, finite-size charge corrections, 7 runs: 2 to 4 s each on 4 vCPUs (AMD EPYC), summing to 16 s.", "Its runs, timed or not, include those on the perfect crystal, and any on an element, but not those behind its hull of competing phases."]}}